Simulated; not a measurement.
{"formula": "TaSb2", "space_group": "I4/mcm", "property": "relaxed structure and formation energy", "method": {"name": "r²SCAN", "program": "dft", "known_error": "On compounds other than oxides and halides in our tests, it missed measured formation enthalpies by 0.06 eV per atom and volumes by 1.6% on average. Its competing phases and elements may have used any of our builds. Put on one zero, their energies agreed within 0.13 meV per atom in nine of ten, but about one magnetic run in fifty ended in another state."}, "notes": ["A learned potential took the relaxation's first steps, and DFT finished it. No distortion of lower symmetry was looked for, except any that an order of spins or orbitals brings, so the crystal may be unstable against one.", "The values with spin–orbit coupling rest on a further run, with no atom moved. All the others leave it out.", "The hull is built from a list of measured and predicted phases of these elements, in the same method. Most of those were relaxed by a learned potential and then loosely by DFT, which in a few left the potential's cell as it was.", "In our tests the cohesive energies of 22 transition metals missed by 0.4 eV per atom on average, and a compound carries its elements' errors in proportion.", "The states at the Fermi level are averaged over about 0.1 eV.", "The formation energy is relative to bcc Ta and rhombohedral Sb."], "values": {"formation_energy_eV_per_atom": -0.064, "energy_above_hull_meV_per_atom": 115, "cohesive_energy_eV_per_atom": 4.41, "band_gap_eV": 0.0, "states_at_fermi_level_per_eV_per_atom": 0.59, "unenhanced_sommerfeld_coefficient_mJ_per_K2_per_mol_of_atoms": 1.39, "density_g_per_cm3": 10.65, "volume_Å3_per_atom": 22.07, "magnetic_order": "none", "formation_energy_with_spin_orbit_eV_per_atom": -0.062, "band_gap_with_spin_orbit_eV": 0.0, "states_at_fermi_level_with_spin_orbit_per_eV_per_atom": 0.59, "dimensions_of_bonding": 3, "is_polar": false, "nearest_neighbours_Å": {"Sb–Sb": 2.89, "Ta–Ta": 2.92}, "neighbours": {"Ta": "2 Ta at 2.92 Å and 8 Sb at 2.95 Å", "Sb": "1 Sb at 2.89 Å and 4 Ta at 2.95 Å"}, "lowest_mixture_of_other_formulas": [{"formula": "Ta5Sb4", "space_group": "I4/m", "share_of_atoms": 0.6, "formation_energy_eV_per_atom": -0.208, "structure_is_from": "the Materials Project"}, {"formula": "Sb", "share_of_atoms": 0.4}], "energy_above_that_mixture_meV_per_atom": 60}, "measured": ["Measured on TaSb2 (C2/m): Sommerfeld coefficient 0.4 mJ/(K² mol of atoms) (below 10 K, from the heat capacity, on a single crystal).", "Measured on TaSb2 (C2/m): band gap 0 eV (a metal, no gap)."], "structure": {"cell": {"a": 6.731, "c": 5.844}, "sites": [["Ta", "4a", 0, 0, 0.25], ["Sb", "8h", 0.1515, 0.6515, 0]], "relaxed_in": "r²SCAN", "before_relaxation": {"source": "a calculated one from the Alexandria database", "space_group": "I4/mcm", "cell": {"a": 6.771, "c": 5.858}, "sites": [["Ta", "4a", 0, 0, 0.25], ["Sb", "8h", 0.152, 0.652, 0]]}}, "notes_on_the_results": {"notes": ["The crystal lies 115 meV per atom above another structure of this formula, one from the Materials Project in space group C2/m. That structure has a formation energy of −0.180 eV per atom and 22.7 Å³ per atom, and is listed with 6 atoms in its primitive cell. On its own mesh of k-points, that structure's gap is zero in r²SCAN. The Materials Project or the COD lists a sample in that space group.", "The relaxed crystal is itself among the listed phases, one built by analogy with a form of VSb₂.", "No lower state came from starting with parallel or opposed spins."]}, "run_times": {"relaxation_and_ground_state": ["The learned potential PET-MAD, first guess at the structure, which DFT may not use (6 atoms): 17 s on 4 vCPUs (AMD EPYC).", "r²SCAN single point, 10 runs: from 6 s to 15 s (both of those: 6 atoms, 256 k-points, spin-polarised, light settings) on 4 vCPUs (Intel Xeon), summing to 94 s.", "r²SCAN single point (12 atoms, 128 k-points, spin-polarised, light settings): 18 s on 16 vCPUs (Intel Xeon).", "r²SCAN relaxation (6 atoms, 7×7×7 k-mesh, 5 steps): 8 s on 4 vCPUs (Intel Xeon).", "r²SCAN single point with band energies (6 atoms, 7×7×7 k-mesh, bands at 150 k-points): 27 s on 4 vCPUs (Intel Xeon).", "r²SCAN single point with density of states (6 atoms, 192 k-points, 1,536-point k-mesh for the density of states): 25 s on 4 vCPUs (Intel Xeon).", "r²SCAN+SOC single point with density of states (6 atoms, 192 k-points, 1,536-point k-mesh for the density of states): 14 s on 16 vCPUs (Intel Xeon).", "Together these used 20 vCPU-minutes."]}}